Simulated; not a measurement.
{"title": "an adsorbed ReF₅ taking F from the terrace, and leaving as ReF₆, on Re(0001) with 4 F on the cell's terrace", "sort": "a metal adatom's uptake of a ligand, and its desorption", "process": "chemical etching, by neutral molecules or atoms in a vacuum, with no ions, light or solvent", "equation": "*ReF₅ + *F → ReF₆(g)", "notation": "A star marks an atom or group that is bound to the metal, and (g) one molecule in the gas. The adatom is written with every ligand that touches it, whether or not that also touches the terrace.", "surface": "Re(0001), with one Re adatom as *ReF₅, and 4 further F on the terrace in each cell (3.8 per nm²). A learned potential relaxed 240 arrangements, and DFT 3 of the lowest that have just those ligands on the adatom, a further F near it and a whole terrace. The lowest that kept those ligands and the terrace in DFT began the search for paths. But the energies count from a form that r²SCAN+rVV10 puts about 0.26 eV lower. It came from a later check, which compared the minima that DFT had already met with any new ones that a learned potential proposed and DFT relaxed, with the further F at any distance. Another may be lower still.", "series": [{"series": "A metal's adatom takes a ligand from the terrace and desorbs (the element that it takes: F; the atoms of that element that it already has: 5; its other ligands, which are O atoms: 0; the atoms of that element on the cell's terrace: 4)", "what_changes": "the metal and its face", "here": "Re on Re(0001)"}, {"series": "A metal's adatom takes a ligand from the terrace and desorbs (the metal and its face: Re on Re(0001); the element that it takes: F; its other ligands, which are O atoms: 0; the atoms of that element on the cell's terrace: 4)", "what_changes": "the atoms of that element that it already has", "here": 5}, {"series": "A metal's adatom takes a ligand from the terrace and desorbs (the metal and its face: Re on Re(0001); the element that it takes: F; the atoms of that element that it already has: 5; its other ligands, which are O atoms: 0)", "what_changes": "the atoms of that element on the cell's terrace", "here": 4}], "method": {"slab": "The slab was cut from the bulk crystal, with 4 atomic layers. The lowest 2 are held at the bulk's places. For this record DFT relaxed all but the 32 held atoms of the slab's 74 (Re₆₅F₉), in a periodic cell of 11.01 by 11.01 Å at 120° (1.05 nm²) that is 22.5 Å high.", "dft": "Plane-wave PAW DFT, with a cutoff of 570 eV (around which the plane waves fade out), a 3×3 mesh of k-points centred on Γ, Gaussian smearing of 0.2 eV and a dipole correction. Each gas is one molecule in a box, at the same cutoff. Structures were converged on r²SCAN+rVV10's own forces, to 0.03 eV/Å unless a doubt says otherwise, by our optimiser, in which a learned potential only chooses the next point. Each energy is then a single point with a search for lower electronic states, magnetic ones included. The values in rev-vdW-DF2 and RPBE are such single points on r²SCAN+rVV10's structures, and not those methods' own minima or saddles. RPBE has no dispersion term, so can put a state that dispersion binds, as it does a large adsorbed molecule, far too high.", "search": "Paths were searched with the potential PET-MAD (PET-MAD-S 1.6, learned from r²SCAN without spin), with D3(BJ) added. From 4 choices of reacting atoms it relaxed 383 poses with the bonds half made, tried to climb from 25 of them to saddles, and drove the bonds from 40 other starts, and found 60 paths, repeats included. The choices were of these sorts: with F pulled along the terrace; with F pulled off the terrace. 4 of the lowest paths were then tried in DFT. Each saddle has a negative curvature in DFT, and was followed down on both sides. A lower path, or another reaction altogether, may exist. Beside those counts, a second search from 55 new starts, with another learned potential, offered DFT two further paths. DFT's choice at that stage came from it. A further search with the first potential set a terrace's F down all around the group, and pulled it in from 5 places where it came to rest. That gave no path, or none that looked clearly better, for DFT to follow. The path from those searches leaves out a move of over 1 Å on the terrace. So a learned potential tried 253 hops, turns and uptakes, in search of a whole route, with any minima that the terrace's symmetry or an exchange of like atoms relates taken as one. DFT sized 1 route, by a few steps of relaxation at new minima, and across the proposed modes of new saddles. The record gives the best that DFT then followed, with each saddle converged and followed down on both sides. Not every saddle's vibrations were calculated, and at those without, only a few directions were tested for a second negative curvature.", "zero_point_terms": "They are harmonic, from the vibrations of 10 atoms at and around the reacting bonds, with all the others held.", "warnings": "The optimiser's points go through the program's interface for dynamics, which can warn of a trajectory's energy whenever the search jumps to an unrelated structure. A real change of electronic state at a given structure shows against its single point, and is then listed as a doubt."}, "known_errors": ["This sort of step hasn't been checked against measurements. In a related check of 14 measured bonds of H, O, Cl and I atoms to metals, r²SCAN+rVV10 overbound by a mean 12% (28% in the four with a halogen), where RPBE erred by 5%.", "In 25 such steps whose site and path were searched again, from other seeds and harder, the barrier moved by a mean 0.09 eV (16%). It fell by 0.1 to 0.2 eV in four, and rose by 0.1 to 0.5 eV in six. ", "Energies are electronic ones, extrapolated to no smearing, with no zero-point, thermal or entropy terms and no spin–orbit coupling. They hold for this slab and coverage, and the slab's size wasn't varied for this case.", "The adatom stands for one that a step edge, an ion or earlier etching has supplied, and the cost of making it isn't included. Real metals often etch through a thicker reacted layer, or as dimers and trimers, which weren't calculated."], "doubts": ["The leaving molecule has an open shell, for which semilocal DFT without spin–orbit coupling is less sure. That bears only on the energies to the gas."], "reacting_bonds": {"mechanism_searched": "The adatom binds one more F, which may also stay bound to the terrace. The path ends at the adsorbed ReF₆, if that has a minimum, and the desorption is then given only as an energy.", "bonds_to_form": ["Re65–F71"], "bonds_free_to_break_or_stay": ["Re52–F71"]}, "outcome": "Three saddles were found on the path. The step's largest rise is from the surface before the step to the products apart. The path's end is barely a minimum, and would hardly last. At the path's end the new ligand is on 1 terrace atom.", "values": [{"quantity": "barrier", "definition": "The energy of saddle 3 less that of the surface before the step. It's the path's largest rise from a minimum to a later saddle. Each method takes its own largest such value, among the sound states that it calculated, so in RPBE it's from intermediate 2 to saddle 3.", "eV": {"r²SCAN+rVV10": 1.4, "rev-vdW-DF2": 1.11, "RPBE": 1.18}, "agreement": "The slab's 2 methods with dispersion span 0.29 eV, or 21% of r²SCAN+rVV10's value.", "zero_point_term_to_add_eV": {"r²SCAN+rVV10": 0.0}}, {"quantity": "reverse barrier", "definition": "The energy of saddle 3 less that of the path's end. It's the largest such rise on the way back from the path's end, from a minimum that has the new bond, and before any clearly lower one that lacks it.", "eV": {"r²SCAN+rVV10": 0.03, "rev-vdW-DF2": 0.02, "RPBE": -0.03}, "agreement": "The slab's 2 methods with dispersion span 0.01 eV.", "zero_point_term_to_add_eV": {"r²SCAN+rVV10": -0.01}}, {"quantity": "largest rise", "definition": "Each method's own largest rise from one state to a later one, between the reactants and the products, among the states that it calculated. In r²SCAN+rVV10 it's from the surface before the step to the products apart.", "eV": {"r²SCAN+rVV10": 3.96, "rev-vdW-DF2": 3.06, "RPBE": 1.43}, "agreement": "The slab's 2 methods with dispersion span 0.90 eV, or 23% of r²SCAN+rVV10's value.", "zero_point_term_to_add_eV": {"r²SCAN+rVV10": 0.0}}, {"quantity": "reaction energy", "definition": "The energy of the products apart less that of the surface before the step. It's negative where the step releases energy. The surface after is the lowest of 3 relaxed forms.", "eV": {"r²SCAN+rVV10": 3.96, "rev-vdW-DF2": 3.06, "RPBE": 1.41}, "agreement": "The slab's 2 methods with dispersion agree on the sign, and span 0.90 eV, or 23% of r²SCAN+rVV10's value. RPBE, without dispersion, has the same sign as r²SCAN+rVV10.", "zero_point_term_to_add_eV": {"r²SCAN+rVV10": 0.0}}, {"quantity": "reaction energy before anything leaves", "definition": "The energy of the path's end less that of the surface before the step. The path's end may not be the adsorbed product's lowest form.", "eV": {"r²SCAN+rVV10": 1.37, "rev-vdW-DF2": 1.1, "RPBE": 1.18}, "agreement": "The slab's 2 methods with dispersion agree on the sign, and span 0.27 eV, or 20% of r²SCAN+rVV10's value. RPBE, without dispersion, has the same sign as r²SCAN+rVV10.", "zero_point_term_to_add_eV": {"r²SCAN+rVV10": 0.01}}, {"quantity": "desorption energy of what leaves", "definition": "The energy of the products apart less that of the path's end. It includes the surface's relaxation afterwards, and no barrier to it was searched for. The path's end may not be the adsorbed product's lowest form.", "eV": {"r²SCAN+rVV10": 2.59, "rev-vdW-DF2": 1.96, "RPBE": 0.23}, "agreement": "The slab's 2 methods with dispersion agree on the sign, and span 0.63 eV, or 24% of r²SCAN+rVV10's value. RPBE, without dispersion, has the same sign as r²SCAN+rVV10.", "zero_point_term_to_add_eV": {"r²SCAN+rVV10": -0.01}}, {"quantity": "reaction energy to the lowest adsorbed product found", "definition": "The energy of the lowest adsorbed product found, less that of the surface before the step. It came from a later check, which compared the minima that DFT had already met with any new ones that a learned potential proposed and DFT relaxed. No path to it is given. In it the adatom is on 3 terrace atoms, and has F at 1.92 Å (clear of the terrace), F at 1.95 Å (on 1 terrace atom), F at 1.95 Å (on 1 terrace atom), F at 1.98 Å (on 1 terrace atom), F at 2.11 Å (on 1 terrace atom) and F at 2.11 Å (on 1 terrace atom).", "eV": {"r²SCAN+rVV10": 1.25, "rev-vdW-DF2": 0.96, "RPBE": 1.09}, "agreement": "The slab's 2 methods with dispersion agree on the sign, and span 0.29 eV, or 23% of r²SCAN+rVV10's value. RPBE, without dispersion, has the same sign as r²SCAN+rVV10."}, {"quantity": "desorption energy from the lowest adsorbed product found", "definition": "The energy of the products apart less that of this adsorbed product. No barrier to it was searched for.", "eV": {"r²SCAN+rVV10": 2.72, "rev-vdW-DF2": 2.1, "RPBE": 0.33}, "agreement": "The slab's 2 methods with dispersion agree on the sign, and span 0.62 eV, or 23% of r²SCAN+rVV10's value. RPBE, without dispersion, has the same sign as r²SCAN+rVV10."}], "rate_constants": {"about": "log₁₀ of rates in s⁻¹ over one saddle at one site, by harmonic transition-state theory. Each takes its method's energies, and r²SCAN+rVV10's quantum vibrations of the atoms that the zero-point terms cover, with those under 50 cm⁻¹ raised to that. The spread is that of the methods with dispersion. It isn't the whole error, since tunnelling, other paths, anharmonic motion and the other atoms' entropy are left out. None is given where a barrier is too low for the theory, or from a molecule that the method binds by under 3kT. They haven't been checked against measurements, and aren't rates of growth or etching.", "tables": [{"of": "From the surface before the step over saddle 3. The products lie above this saddle, so the whole step can be far slower.", "rates": [{"celsius": 25, "log10_per_second": {"r²SCAN+rVV10": -11.3, "rev-vdW-DF2": -6.4, "RPBE": -7.2}, "spread_in_decades": 4.9}, {"celsius": 250, "log10_per_second": {"r²SCAN+rVV10": -1.1, "rev-vdW-DF2": 1.7, "RPBE": 1.3}, "spread_in_decades": 2.8}, {"celsius": 600, "log10_per_second": {"r²SCAN+rVV10": 4.3, "rev-vdW-DF2": 6.0, "RPBE": 5.7}, "spread_in_decades": 1.7}]}]}, "notes": ["In the surface after the step the other adsorbed F atoms are in the lowest arrangement that was relaxed for this record, so the energies to the gas include their rearranging."], "states": {"about": "All of these are r²SCAN+rVV10's, unless a key names another method. An atom's number is its place in the cell, and a bonded neighbour is any atom within about 1.3 times the sum of the covalent radii, which at a saddle can be a mere contact. Energies count from the surface before the step, with any arriving gas far away. An imaginary wavenumber is from DFT's curvature along a direction that the optimiser's model gave, so its size is a lower limit. Atoms' moments are Hirshfeld's. Where a molecule has no bound empty level, its LUMO is a state of its box. A d band's centre is taken from 10 eV below the Fermi level to 5 eV above. The dipole is the whole cell's, and is positive where its positive end is on top.", "in_order": [{"state": "the surface before the step", "is": "a minimum", "energy_eV": 0.0, "lengths_Å": {"Re65–F71": 4.83, "Re52–F71": 3.5}, "bonded_neighbours_Å": {"Re52": "9 Re at 2.58 to 2.78", "Re65": "F66 1.90, F69 1.98, F70 1.98, F68 2.00, F67 2.00, Re56 2.55, Re55 2.55, Re60 3.06, Re51 3.13", "F71": "Re64 2.17, Re63 2.19, Re59 2.20"}, "bader_charges_e": {"Re52": 0.02, "Re65": 1.9, "F71": -0.68}, "moments_muB": {"cell": 1.17, "Re52": 0.0, "Re65": 0.88, "F71": 0.0}, "work_function_eV": 5.99, "d_band_centres_from_the_fermi_level_eV": {"Re52": -0.79, "Re65": -0.92}, "dipole_e_Å": -0.39}, {"state": "the path's start", "is": "a minimum", "energy_eV": 0.0, "lengths_Å": {"Re65–F71": 4.83, "Re52–F71": 3.5}}, {"state": "saddle 1", "is": "a saddle", "energy_eV": 0.43, "lengths_Å": {"Re65–F71": 5.14, "Re52–F71": 2.6}, "angles_deg": {"Re52–F71–Re65": 56}, "imaginary_wavenumber_per_cm": 86, "bonded_neighbours_Å": {"Re52": "9 Re at 2.56 to 2.79", "Re65": "F66 1.89, F70 1.98, F69 1.98, F67 2.00, F68 2.00, Re56 2.55, Re55 2.56, Re60 3.05, Re51 3.13", "F71": "Re63 2.13, Re64 2.27"}, "bader_charges_e": {"Re52": 0.1, "Re65": 1.9, "F71": -0.68}, "moments_muB": {"cell": 1.15, "Re52": 0.0, "Re65": 0.88, "F71": 0.0}, "work_function_eV": 6.12, "dipole_e_Å": -0.47, "other_bonds_since_the_reactants": "Re59–F71 parted"}, {"state": "intermediate 1", "is": "a minimum", "energy_eV": 0.26, "lengths_Å": {"Re65–F71": 4.21, "Re52–F71": 2.15}, "other_bonds_since_the_reactants": "Re59–F71 and Re64–F71 parted"}, {"state": "saddle 2", "is": "a saddle", "energy_eV": 0.39, "lengths_Å": {"Re65–F71": 4.08, "Re52–F71": 1.97}, "angles_deg": {"Re52–F71–Re65": 80}, "imaginary_wavenumber_per_cm": 110, "bonded_neighbours_Å": {"Re52": "F71 1.97, 9 Re at 2.64 to 2.79", "Re65": "F66 1.89, F70 1.98, F69 1.98, F67 2.00, F68 2.00, Re55 2.55, Re56 2.55, Re60 3.04, Re51 3.13", "F71": "Re52 1.97"}, "bader_charges_e": {"Re52": 0.37, "Re65": 1.9, "F71": -0.65}, "moments_muB": {"cell": 1.12, "Re52": 0.0, "Re65": 0.88, "F71": 0.0}, "work_function_eV": 6.19, "dipole_e_Å": -0.51, "other_bonds_since_the_reactants": "Re59–F71, Re63–F71 and Re64–F71 parted"}, {"state": "intermediate 2", "is": "a minimum", "energy_eV": 0.23, "lengths_Å": {"Re65–F71": 3.72, "Re52–F71": 1.89}, "bonded_neighbours_Å": {"Re52": "F71 1.89, 9 Re at 2.63 to 2.84", "Re65": "F66 1.89, F70 1.98, F69 1.98, F67 1.99, F68 2.01, Re55 2.55, Re56 2.56, Re60 3.01, Re51 3.16", "F71": "Re52 1.89"}, "bader_charges_e": {"Re52": 0.42, "Re65": 1.9, "F71": -0.61}, "moments_muB": {"cell": 1.17, "Re52": 0.01, "Re65": 0.89, "F71": 0.0}, "work_function_eV": 6.16, "dipole_e_Å": -0.5, "other_bonds_since_the_reactants": "Re59–F71, Re63–F71 and Re64–F71 parted"}, {"state": "saddle 3", "is": "a saddle", "energy_eV": 1.4, "lengths_Å": {"Re65–F71": 2.4, "Re52–F71": 2.06}, "angles_deg": {"Re52–F71–Re65": 110}, "imaginary_wavenumber_per_cm": 124, "bonded_neighbours_Å": {"Re52": "F71 2.06, 9 Re at 2.66 to 2.83", "Re65": "F66 1.92, F68 1.93, F69 1.94, F70 1.96, F67 2.10, F71 2.40, Re56 2.53, Re55 2.71, Re51 2.80", "F71": "Re52 2.06, Re65 2.40"}, "bader_charges_e": {"Re52": 0.3, "Re65": 2.01, "F71": -0.67}, "work_function_eV": 6.15, "dipole_e_Å": -0.49, "other_bonds_since_the_reactants": "Re59–F71, Re63–F71 and Re64–F71 parted"}, {"state": "the path's end", "is": "a minimum", "energy_eV": 1.37, "lengths_Å": {"Re65–F71": 2.13, "Re52–F71": 2.21}, "bonded_neighbours_Å": {"Re52": "F71 2.21, 9 Re at 2.63 to 2.82", "Re65": "F66 1.92, F69 1.95, F68 1.95, F70 1.98, F67 2.12, F71 2.13, Re56 2.52, Re55 2.77, Re51 2.78", "F71": "Re65 2.13, Re52 2.21"}, "bader_charges_e": {"Re52": 0.22, "Re65": 2.06, "F71": -0.66}, "work_function_eV": 6.16, "dipole_e_Å": -0.49, "other_bonds_since_the_reactants": "Re59–F71, Re63–F71 and Re64–F71 parted"}, {"state": "the surface after the step", "is": "a minimum", "bonded_neighbours_Å": {"Re52": "9 Re at 2.61 to 2.73"}, "bader_charges_e": {"Re52": -0.05}, "work_function_eV": 4.97, "dipole_e_Å": 0.21}, {"state": "the leaving gas", "is": "a molecule of ReF₆", "lengths_Å": {"Re65–F71": 1.84}, "bonded_neighbours_Å": {"Re65": "F69 1.84, F66 1.84, F67 1.84, F70 1.84, F68 1.84, F71 1.84", "F71": "Re65 1.84"}, "bader_charges_e": {"Re65": 3.26, "F71": -0.54}, "moments_muB": {"molecule": 1.0, "Re65": 0.71}, "homo_lumo_gap_eV": {"r²SCAN+rVV10": 0.59}}]}, "structures": {"about": "Positions in Å of the reacting groups and the atoms that hold them, with the vacuum along +z. The minima and saddles are r²SCAN+rVV10's. The slab is periodic in its plane, so two bonded atoms may be printed a cell apart.", "the path's start": "Re51 -1.33 5.58 12.66; Re52 -2.75 7.93 12.56; Re55 1.46 5.45 12.65; Re56 -0.06 8.07 12.65; Re59 4.10 5.53 12.60; Re60 2.74 7.93 12.71; Re63 -4.05 5.58 12.66; Re64 -5.51 8.01 12.61; Re65 0.72 6.77 14.70; F66 0.68 6.75 16.60; F67 2.45 7.77 14.88; F68 -1.00 5.78 14.86; F69 1.75 5.08 14.83; F70 -0.23 8.50 14.83; F71 -5.52 6.40 14.06", "saddle 1": "Re51 -1.30 5.58 12.67; Re52 -2.76 7.93 12.55; Re55 1.46 5.44 12.66; Re56 -0.06 8.08 12.65; Re59 4.13 5.55 12.55; Re60 2.77 7.92 12.72; Re63 -4.12 5.66 12.72; Re64 -5.47 7.93 12.60; Re65 0.74 6.80 14.70; F66 0.69 6.77 16.60; F67 2.47 7.79 14.89; F68 -0.99 5.81 14.85; F69 1.76 5.11 14.83; F70 -0.20 8.54 14.83; F71 -4.38 6.99 14.36", "saddle 2": "Re51 -1.31 5.56 12.66; Re52 -2.79 7.92 12.69; Re55 1.47 5.44 12.65; Re56 -0.07 8.07 12.63; Re59 4.15 5.56 12.57; Re60 2.76 7.93 12.73; Re63 -4.13 5.61 12.64; Re64 -5.52 7.94 12.54; Re65 0.73 6.79 14.69; F66 0.67 6.75 16.58; F67 2.44 7.80 14.89; F68 -0.99 5.76 14.83; F69 1.76 5.09 14.82; F70 -0.20 8.53 14.81; F71 -3.30 7.37 14.51", "saddle 3": "Re51 -1.36 5.53 12.67; Re52 -2.76 7.88 12.74; Re55 1.39 5.49 12.68; Re56 -0.01 8.09 12.57; Re59 4.13 5.56 12.58; Re60 2.75 7.90 12.70; Re63 -4.15 5.62 12.61; Re64 -5.50 7.93 12.56; Re65 0.11 6.75 14.71; F66 0.11 7.00 16.61; F67 2.06 7.53 14.76; F68 -1.24 5.38 14.91; F69 1.30 5.24 14.92; F70 0.01 8.71 14.73; F71 -2.11 7.64 14.68", "the path's end": "Re51 -1.37 5.53 12.67; Re52 -2.74 7.88 12.69; Re55 1.38 5.49 12.68; Re56 -0.01 8.09 12.56; Re59 4.13 5.56 12.58; Re60 2.75 7.89 12.71; Re63 -4.16 5.61 12.61; Re64 -5.50 7.92 12.57; Re65 0.01 6.79 14.72; F66 0.00 7.04 16.61; F67 2.00 7.53 14.75; F68 -1.24 5.30 14.88; F69 1.23 5.28 14.90; F70 0.02 8.76 14.70; F71 -1.98 7.55 14.74"}, "run_times": ["search for an adatom's site with the learned potential PET-MAD and D3(BJ), 2 runs (74 atoms): 840 to 1,006 s each on 16 vCPUs (AMD EPYC).", "r²SCAN+rVV10 relaxation, with the learned potential PET-MAD choosing the steps, 13 runs (67 to 74 atoms): 132 to 2,208 s each on 16 vCPUs (AMD EPYC, AMD EPYC 9755, Intel Xeon, Intel Xeon 6975P-C).", "r²SCAN+rVV10 single point, with a search for lower electronic states, 25 runs (67 to 74 atoms): 591 to 1,639 s each on 16 vCPUs (AMD EPYC, AMD EPYC 9755, Intel Xeon).", "r²SCAN+rVV10 relaxations of a molecule in the DFT code, from several shapes and spins (7 atoms): 1,036 s on 8 vCPUs (Intel Xeon).", "starts for a second search with the learned potential PET-MAD and D3(BJ), 2 runs (74 atoms): 362 to 375 s each on 8 vCPUs (Intel Xeon).", "searches for saddles and their ends with a learned potential, and not DFT, 7 runs (74 atoms): 17 to 216 s each on one shared H100.", "single points on a second search's paths with the learned potential PET-MAD and D3(BJ), 2 runs (74 atoms): 128 to 139 s each on 4 vCPUs (AMD EPYC).", "search for the step's paths with the learned potential PET-MAD and D3(BJ), 2 runs (74 atoms): 1,939 to 2,182 s each on 16 vCPUs (AMD EPYC, Intel Xeon).", "a run of the DFT code that needed more memory, 7 runs (74 atoms): 695 to 13,491 s each on 16 vCPUs (AMD EPYC 9755, Intel Xeon).", "r²SCAN+rVV10 search for saddles and their ends in the DFT code, with the learned potential PET-MAD choosing the steps, 2 runs (74 atoms): 7,575 to 8,334 s each on 32 vCPUs (AMD EPYC 9755, Intel Xeon).", "relaxations with the learned potential PET-MAD and D3(BJ) (67 atoms): 206 s on 8 vCPUs (Intel Xeon).", "r²SCAN+rVV10 relaxation of a molecule in the DFT code, with the learned potential PET-MAD choosing the steps (7 atoms): 636 s on 8 vCPUs (Intel Xeon).", "r²SCAN+rVV10 single point of a molecule in the DFT code, with a search for lower electronic states (7 atoms): 162 s on 8 vCPUs (Intel Xeon).", "r²SCAN+rVV10 relaxation of a molecule in the DFT code, with the learned potential PET-MAD choosing the steps (7 atoms): 138 s on 16 vCPUs (Intel Xeon).", "r²SCAN+rVV10 single point of a molecule in the DFT code, with a search for lower electronic states (7 atoms): 40 s on 16 vCPUs (AMD EPYC).", "rev-vdW-DF2 single point of a molecule in the DFT code, with a search for lower electronic states (7 atoms): 141 s on 8 vCPUs (Intel Xeon).", "RPBE single point of a molecule in the DFT code, with a search for lower electronic states (7 atoms): 63 s on 8 vCPUs (Intel Xeon).", "rev-vdW-DF2 single point, with a search for lower electronic states, 3 runs (74 atoms): 456 to 635 s each on 16 vCPUs (AMD EPYC 9755, Intel Xeon 6975P-C).", "RPBE single point, with a search for lower electronic states, 3 runs (74 atoms): 480 to 583 s each on 16 vCPUs (AMD EPYC 9755).", "rev-vdW-DF2 single points on 3 structures in the DFT code, with a search for lower electronic states (74 atoms): 774 s on 16 vCPUs (AMD EPYC).", "RPBE single points on 3 structures in the DFT code, with a search for lower electronic states (74 atoms): 1,069 s on 16 vCPUs (Intel Xeon).", "r²SCAN+rVV10 force constants by finite differences in the DFT code, 8 runs (67 to 74 atoms): 955 to 8,520 s each on 16 vCPUs (AMD EPYC, AMD EPYC 9755, Intel Xeon, Intel Xeon 6975P-C).", "r²SCAN+rVV10 force constants by finite differences in the DFT code (7 atoms): 854 s on 8 vCPUs (Intel Xeon).", "search for paths from an adatom's other sides with the learned potential PET-MAD and D3(BJ) (74 atoms): 1,494 s on 16 vCPUs (AMD EPYC).", "r²SCAN+rVV10 relaxation, with the learned potential PET-MAD choosing the steps, 4 runs (74 atoms): 610 to 1,458 s each on 32 vCPUs (AMD EPYC 9755).", "relaxations with a learned potential, and not DFT (74 atoms): 1 s on one shared H100.", "r²SCAN+rVV10 rough relaxation of a proposed saddle across its mode in the DFT code, with the learned potential PET-MAD choosing the steps, 2 runs (74 atoms): 979 to 1,074 s each on 16 vCPUs (AMD EPYC 9755).", "r²SCAN+rVV10 rough relaxation of a proposed minimum in the DFT code, with the learned potential PET-MAD choosing the steps, 2 runs (74 atoms): 879 to 987 s each on 16 vCPUs (AMD EPYC 9755).", "r²SCAN+rVV10 rough relaxation of a proposed saddle across its mode in the DFT code, with the learned potential PET-MAD choosing the steps (74 atoms): 602 s on 32 vCPUs (AMD EPYC 9755).", "rev-vdW-DF2 single points on 4 structures in the DFT code, with a search for lower electronic states (74 atoms): 2,603 s on 16 vCPUs (AMD EPYC 9755).", "RPBE single points on 4 structures in the DFT code, with a search for lower electronic states (74 atoms): 2,192 s on 16 vCPUs (AMD EPYC 9755)."]}